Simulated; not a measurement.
{"formula": "Y2HfN3", "space_group": "I4/mmm", "property": "plasma frequency and Fermi velocity", "method": {"name": "r²SCAN", "program": "The DFT code and BoltzTraP2 26.3.1", "known_error": "In our tests on 28 metals, its plasma frequencies missed the measured ones by 13% in the median and were mostly too high, most of all in the magnets Fe and FeSn, at 1.7 and 2.6 times the measured."}, "notes": ["BoltzTraP2 interpolated the bands from 244 irreducible k-points. The sums over the Fermi surface are at 300 K, without spin–orbit coupling. The plasma frequency is Drude's, unscreened. All electrons are taken to have one mean free path λ, which isn't calculated. Correlations that make electrons heavier are left out."], "caution": "The crystal's structure or ground state is in some doubt; see the notes after the results.", "values": {"plasma_frequency_eV": 5.38, "rms_fermi_velocity_1e5_m_per_s": 9.21, "resistivity_times_mean_free_path_1e-16_ohm_m2": 15.8, "lowest_plasma_frequency_eV": 5.14, "highest_plasma_frequency_eV": 5.51, "resistivity_times_mean_free_path_along_best_axis_1e-16_ohm_m2": 15.0, "resistivity_times_mean_free_path_along_worst_axis_1e-16_ohm_m2": 17.8}, "structure": {"cell": {"a": 3.371, "c": 14.232}, "sites": [["Y", "4e", 0, 0, 0.3352], ["Hf", "2a", 0, 0, 0], ["N", "2b", 0, 0, 0.5], ["N", "4e", 0, 0, 0.1572]], "relaxed_in": "r²SCAN", "starting_structure": "a calculated one from the Alexandria database"}, "ground_state": {"method": "r²SCAN", "program": "dft", "energy_above_hull_meV_per_atom": 54, "magnetic_order": "none"}, "notes_on_the_results": {"notes": ["The plasma frequency is 5.51 eV in the ab plane and 5.14 along c, with a root mean square of 5.38. On their own k-mesh, these sums have 0.18 states per eV and atom at the Fermi level.", "The resistivity times λ is 15.0 × 10⁻¹⁶ Ω m² in the ab plane and 17.8 along c, with a harmonic mean of 15.8.", "The remaining notes are on the crystal's structure and ground state.", "Another structure of this formula, one from OQMD in space group P-3m1, lies 45 meV per atom below the crystal."]}, "run_times": {"this_property": ["r²SCAN single point with band energies, 3 runs (6 atoms, 512 k-points): from 10 s (bands at 108 k-points) to 18 s (bands at 320 k-points) on 4 vCPUs (AMD EPYC), summing to 45 s.", "BoltzTraP2, band interpolation and Boltzmann transport, 2 runs (6 atoms, 2 bands): 5 s (108 irreducible k-points) and 6 s (244 irreducible k-points) on 4 vCPUs (AMD EPYC).", "Together these used 3.7 vCPU-minutes."]}}